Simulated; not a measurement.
{"formula": "HfTiAs", "space_group": "Pnma", "property": "electric field gradients and quadrupole couplings", "method": {"name": "r²SCAN", "program": "dft", "known_error": "In our tests on 74 crystals, none a known magnet or with a U, 83 quadrupole couplings lay typically 10% from the measured ones, but small ones can be far off, and in four salts with nearly degenerate d orbitals Fe's Mössbauer splittings were mostly 1.6 to 3 times too large."}, "notes": ["The gradients are for atoms at rest. Vzz is the tensor's principal value of largest size. A coupling is the size of eQVzz/h, for the isotope's tabulated quadrupole moment Q (Stone, IAEA, INDC(NDS)-0833, 2021).", "Spin–orbit coupling is left out, which can move the gradients at and beside Hf. In our tests it moved some heavy elements' by next to nothing, and Bi's in Bi₂Se₃ by over half.", "The gradients are those of the magnetic state, whose order, uneven filling of the orbitals or slight distortion can give a site a gradient or an asymmetry that the structure's symmetry forbids. Where it makes a site's atoms differ, the largest is given. An NQR line leaves out the hyperfine field of that order, which would split it."], "caution": "Some of these results are doubtful; see the notes after them.", "structure": {"cell": {"a": 6.87, "b": 3.617, "c": 8.358}, "sites": [["Hf", "4c", 0.0432, 0.25, 0.165], ["Ti", "4c", 0.1324, 0.25, 0.5584], ["As", "4c", 0.2572, 0.25, 0.8579]], "relaxed_in": "r²SCAN", "starting_structure": "a calculated one from the Open Quantum Materials Database"}, "values": {"sites": {"Hf": {"Vzz_1e21_V_per_m2": 4.42, "asymmetry": 0.92, "isotope": "177Hf", "quadrupole_coupling_size_MHz": 360, "highest_NQR_line_MHz": 70.2}, "Ti": {"Vzz_1e21_V_per_m2": -1.73, "asymmetry": 0.58, "isotope": "49Ti", "quadrupole_coupling_size_MHz": 10.3, "highest_NQR_line_MHz": 2.13}, "As": {"Vzz_1e21_V_per_m2": 5.81, "asymmetry": 0.11, "Vzz_axis": "at 74° to its shortest bond (to Ti)", "isotope": "75As", "quadrupole_coupling_size_MHz": 43.7, "highest_NQR_line_MHz": 21.9}}}, "ground_state": {"method": "r²SCAN", "program": "dft", "energy_above_hull_meV_per_atom": 0, "magnetic_order": "antiferromagnetic", "kind_of_order_is_decided_in_this_method": false}, "notes_on_the_results": {"notes": ["Among the atoms of As, Vzz lies along 2 different directions.", "By Löwdin's projections, As's p orbital along the axis of Vzz holds 1.27 electrons, and the two across it 1.30 each on average. These counts move charge from anions to cations, so they compare only between sites with like neighbours, and to about 0.03 electron. In our tests an imbalance of under 0.2 electron followed the gradient poorly.", "At Hf and Ti, a coarser mesh of k-points may change the gradient by up to a quarter, or by 0.04 × 10²¹ V/m² where it is small.", "Where the asymmetry is near 1, Vzz's sign and axis say little.", "The remaining notes are on the crystal's structure and ground state.", "The magnetic order is undecided, since the lowest states are too close to rank with confidence. DFT often gives a metal weak moments that the real one lacks, so this one's may not be real."]}, "run_times": {"this_property": ["r²SCAN single point with electric field gradients, 2 runs (24 atoms, spin-polarised): 1.9 min (224 k-points) and 8.9 min (490 k-points) on 16 vCPUs (AMD EPYC).", "r²SCAN single point (24 atoms, 240 k-points, spin-polarised): 2.9 min on 16 vCPUs (AMD EPYC).", "Together these used 3.6 vCPU-hours."]}}